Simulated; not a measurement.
{"formula": "Ca3Ni4As4", "space_group": "Immm", "property": "orbital make-up of the electronic states", "method": {"name": "r²SCAN, with Löwdin's projections of the states", "program": "our DFT code", "known_error": "In our tests on 61 crystals, our DFT code and VASP agreed within 0.05 eV on a centre and 1 point on a share nine times in ten, but another choice of orbitals often changes a share by 10 to 60% of itself, and typically moves a centre by 0.1 eV, or by 0.3 for an early metal's d and 0.7 for a metal's p."}, "notes": ["Our DFT code projects the states on free atoms' orbitals, made orthogonal by Löwdin's method, and our own script averages over energy, so counts and shares are approximate.", "A shell's centre is the mean energy of the middle 80% of its filled states, over all its element's atoms, and its marks are the means around their 10% and 90% points. Its count includes its share of the bonds, so a formally empty shell has one too.", "Energies are from the Fermi level, and states are counted down to −12 eV, or −17 for As 4s and As 4p. A shell may have gaps between its marks, so its centre is a mean and needn't be a level. Weight in a distant band can pull a mark far out, and the centre too.", "Densities of states are of both spins, and are converged to about 5%, except beside narrow peaks and in dips. Those at the Fermi level are averaged over about 0.1 eV, so beside a steep edge they take in its tail.", "The rest of the states lies in shells that aren't named, such as most elements' outer s, or in no orbital, as between the atoms. Most metals' empty p shells aren't projected on, so their neighbours' counts and shares take in part of that weight.", "The empty d shell of Ca is projected on for the shares, and not for the counts.", "The d shell of Ca is wide enough to take in part of the neighbours' states, so its weight at the Fermi level can be too high."], "values": {"filled_shells": {"Ni 3d": {"electrons_per_atom": 9.0, "centre_eV": -1.83, "lower_mark_eV": -3.6, "upper_mark_eV": -0.7}, "As 4s": {"electrons_per_atom": 1.7, "centre_eV": -11.62, "lower_mark_eV": -12.6, "upper_mark_eV": -7.8}, "As 4p": {"electrons_per_atom": 4.2, "centre_eV": -3.71, "lower_mark_eV": -5.6, "upper_mark_eV": -0.8}}, "states_at_the_fermi_level_per_eV_per_atom": 0.53, "mean_states_per_eV_per_atom_in_ranges_from_the_fermi_level": {"−1.5 to 0 eV": 0.94, "−0.3 to 0 eV": 0.68, "0 to 0.3 eV": 0.46, "0 to 1.5 eV": 0.35}, "shares_at_the_fermi_level_percent": {"Ni 3d": 53, "As 4p": 27, "Ca 3d": 12, "As 4s": 2, "the rest": 6}, "states_at_the_fermi_level_per_eV_per_atom_of_its_element": {"Ca 3d": 0.23, "Ni 3d": 0.77, "As 4s": 0.028, "As 4p": 0.39}}, "structure": {"cell": {"a": 4.035, "b": 4.068, "c": 23.695}, "sites": [["Ca", "2a", 0, 0, 0], ["Ca", "4j", 0.5, 0, 0.1495], ["Ni", "4i", 0, 0, 0.2495], ["Ni", "4j", 0.5, 0, 0.4018], ["As", "4i", 0, 0, 0.4442], ["As", "4j", 0.5, 0, 0.3043]], "relaxed_in": "r²SCAN", "starting_structure": "a calculated one from the Open Quantum Materials Database"}, "ground_state": {"method": "r²SCAN", "program": "our DFT code", "energy_above_hull_meV_per_atom": 1, "magnetic_order": "none"}, "notes_on_the_results": {"notes": ["Within 1.5 eV of the Fermi level the density of states, per eV and atom and averaged over about 0.1 eV, is highest (2.36) at the lower end of that range. Within 1.5 eV of the Fermi level it is lowest (0.25) at +0.90 eV."]}, "run_times": {"this_property": ["Our DFT code, r²SCAN single point with density of states, 2 runs (11 atoms, 9×9×9 k-mesh, 17×17×17 k-mesh for the density of states): 60 to 79 s each on 16 vCPUs (AMD EPYC).", "Of these, the runs added for the analysis of the shells (methods run: r²SCAN) used 21 vCPU-minutes.", "Of these, the runs added for the analysis of the Fermi level (methods run: r²SCAN) used 16 vCPU-minutes.", "A calculation may also rest on runs that weren't added for it."]}}